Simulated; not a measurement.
{"film": "Al3Ti", "face": "Al₃Ti(110)", "precursor": "TiBr4", "co_reactants": ["AlI3", "H2"], "about": "A calculated cycle of thermal atomic layer deposition (ALD), in growth on one face of the film itself, so it says nothing of nucleation on another material. Its values are calculated, and use a measurement only where they say so. The precursor and the process may never have been tried, and volatility wasn't calculated. * marks an adsorbed species, (g) a gas and (s) a solid. Formulas show which atoms are joined, and no multiple bonds.", "caveat": "In rev-vdW-DF2's tests of this slab with Cl, CO and an adatom, a finer k-mesh than the energies' moved an energy of adsorption by up to 0.03 eV (1.9%), a wider cell (where the site was the same) by 0.007 eV (0.5%), and more held layers by 0.07 eV (4.5%), where the percentages are of those energies' mean size.", "series": ["Thermal ALD on Al₃Ti(110) with AlI3 and then H2, in which the metal's precursor changes", "Thermal ALD on Al₃Ti(110) from TiBr4, in which the co-reactant changes", "Thermal ALD from TiBr4 and AlI3 and then H2, in which the film or its face changes"], "conditions": "TiBr4 at 10 Pa for 2 s, then AlI3 at 100 Pa for 10 s, then H2 at 100 Pa for 10 s, each followed by 5 s in vacuum. Single AlI3 units are in equilibrium with larger molecules, which are taken to land as such units with no barrier.", "method": {"slab": "The slab was cut from the crystal at rev-vdW-DF2's lattice (a = 3.833, c = 8.610 Å), and is 8.1 Å thick, with its lowest 57% of atoms held and Al outermost. In rev-vdW-DF2 it had the lowest surface energy of 23 endings of 9 low-index faces that aren't polar, each in its smallest cell, at chemical potentials midway between those of the film's equilibria with its two neighbouring solids.", "dft": "Plane-wave PAW DFT in our DFT code. Each adsorbed fragment and each step was calculated alone on a slab about 11 to 14 Å wide. Learned potentials proposed poses and paths, and rev-vdW-DF2 gave the structures and the adsorbates' harmonic vibrations. r²SCAN+rVV10, optB88-vdW and RPBE are single points on those. optB88-vdW is close kin to rev-vdW-DF2, so their agreement shows little. RPBE has no dispersion, and can leave a molecule unbound on those structures, which acts as a false barrier to its landing, so its kinetics means little for bulky precursors.", "network": "The steps were listed by rule: the loss of each ligand, the scissions of small fragments, chosen transfers of H and of ligands, and the ways to volatile products. A step outside that list may be faster. A metal complex or silane that any of our cycles doses is taken only in the pose in which it lands, even where a step makes it on the face. Some have a form that is lower by 0.2 to about 2 eV, so such a step can be far too slow. The co-reactant by itself runs on all this cycle's steps, which depend on the precursor's ligands, so its own deposit, and whether growth counts as self-limited, can differ greatly between cycles on one face.", "rates": "Harmonic transition-state theory, on the adsorbates' own modes less a saddle's lowest, with those under 50 cm⁻¹ raised to that, and ideal gases with their full entropy. There's no tunnelling, and equivalent paths count once. Diffusion and a molecule's landing in its adsorbed state are assumed to have no barrier. An atom joins or leaves a solid, with no barrier, as a bare adatom. On a flat face a lone one usually lies well above the solid, so the last ligand may leave more easily at a real step or island. A metal atom can also do so with one of the face's O, as at a kink, and in a further run with one halogen. Either can give etching, which may or may not be real. Where DFT's layers of a compound film's own elements, or of Al or Zn, gather into islands, atoms also pass straight between those and the solids, which can speed etching as well as growth, though a step's values are a lone adatom's. Other atoms first have to leave theirs.", "simulation": "Our own mean-field rate equations, with 15 sites a nm² and nothing fitted to measurements, ran from the clean face for up to 100 cycles. Residues can go on building up for thousands, so even a growth that isn't marked as still changing may later fall, or stop. By-products never return, one with a metal, Si or B but no C or H leaves no faster than its vapour pressure in that functional allows (where it isn't also a reactant, and the calculated solids and 100 Pa of O2 can make it up; RPBE's is often many powers of ten above the others', and can give false etching), and the face keeps its structure. In a cycle, residues stay on top and block the face, and a solid that their chemical potentials favour is only noted. The precursor was also run by itself, on the steps that all its cycles on this face share, and once more with its metal's carbides, nitrides, oxides and phosphides free to grow and one atomic layer of the film within reach. Any carbon of its own can also become graphite, with no barrier, in a third such run, and in no other. In those three its own O, and its N except on a nitride, are crowded as its other fragments are. No other solid has a surface of its own, so the model can miss the growth of an oxide that ends a real window. The cycles ended sooner only where they repeated exactly, or were very slow to integrate. Any others are marked as still changing if their deposit varied by over 5% plus 0.005 atoms a nm² in the last 30, unless they swing. A swing's mean can depend on the time steps. The metal and each calculated compound of the film's two elements can grow, with no barrier to nucleation or to mixing, though a bare metal atom reaches a compound only through its pure solid, and one atomic layer of the earlier film can react in each cycle, or in the whole of a reactant's run by itself. Many windows rest on that depth. Bare foreign adatoms that are under 1e-20 a site name no solid, unless the face also holds islands of them, or bare carbon chains. A gas whose solids weren't calculated is assumed to have another halide's vapour pressure: TiI3 takes TiBr3's and TiI4 takes TiBr4's. In rev-vdW-DF2 at 300 °C, 37 pairs of one metal's like chlorides, bromides and iodides, of which at least one was under 100 Pa, differed by a mean 0.8 powers of ten (6% of the free energy of vaporisation), and Mo's and Rh's fluorides by up to 4.", "crowding": "A fragment's binding weakens as in DFT's layers of it, or of one with the same two or more atoms other than H, and steeply beyond the densest, which a small cell can make too sharp for a large ligand. Any other, and NH3, is raised by the layer's spreading pressure times its van der Waals footprint, and if it's volatile by at most its binding. Any attraction in DFT's layers is left out, unless single atoms gather into islands. A gas with a calculated vapour pressure counts as volatile above 1e-4 Pa, a sharp switch that can itself start or stop the growth. Only this cycle's own layers lend their curves, so another cycle on this face may crowd the same fragment differently. A molecule that may lie on top of the layer takes almost no room, so one that evaporates slowly can pile up past a layer. A metal complex's saddle is raised as its reactants are, and any other by the mean of its two sides. There are no hydrogen bonds between unlike species, so NH3 and H2O are hindered too much. In 5678 of our rev-vdW-DF2 calculations of a fragment or a saddle in a layer of another, made after this rule was chosen, the mean rise was 0.52 eV, and 0.80 eV by this rule, whose mean error was 0.50 eV (77% of the rises' mean size). 40% of those layers were of O, CO, Cl or F, and 75% on pure metals. A full layer can jam, since a step's products need their whole size in it, which can give a false lack of growth. Growth can be very sensitive to those sizes: making one residue 7% smaller cut one cycle's a hundredfold, and giving fragments that differ only in H their own sizes, in place of one, moved some onsets by over 200 K, in several functionals alike. The model also assumes that H crowds only H, that bare metal atoms crowd only each other, that a co-reactant's own O, N, halogen, Si, B, Al or Zn species crowd only each other (but for O beside a halide or oxide precursor), and that all the rest crowd each other. In DFT's layers those groups do crowd each other. The assumption stands in for a real layer's defects and for reactions on top of it, so the groups' amounts can add up to more than a real face holds. One further run has a single group."}, "checks_against_measurements": ["This model missed our pass mark against published processes (70% of each outcome right, and temperatures within 50 K, better than guessing their median and 75% in order). So did an earlier version, whose cases guided its changes. It ran at its own doses, on flat faces, and is fitted to no case, but wasn't built blind to any. Growth counted, self-limited or not, at any temperature that the paper tried, unless one foreign solid stayed favoured. The figures are rev-vdW-DF2's. Its new cases are too few for a pass. Of 6 processes that grew the metal, it grew it in 3, but all of those are just old cases with one more dose. In 6 that grew an oxide or a nitride, it grew no metal, but nothing else either. For 7 precursors, its temperatures of decomposition were a mean 219 K from the published ones (42% of the absolute temperature; +162 K with its sign), or 120 K (23%; +40 K) if their carbon can become graphite, against 85 K for guessing their median. Many of the published ones are only upper bounds, and one is disputed. On the old cases, which are no test of the changes, it grew the metal in 19 of the 24 that did (RPBE in 4, and rev-vdW-DF2 in 2 if every adsorbate crowds every other), and wrongly in 3 of the 11 that didn't. It was off by 78 K (16%; +58 K) in 18 lowest reported temperatures of growth, against 47 K for guessing, and by 267 K (50%; +255 K) in 8 of decomposition, or 126 K (24%; +37 K) with graphite, against 86 K. Temperatures outside 50 to 650 °C count as those ends, and without graphite 9 of the 15 precursors didn't decompose below 650 °C. Most of the processes that grew the metal burn the ligands of Ru, Rh or Ir, and none confirms the model's growth from a chloride, or of a silicide or an aluminide.", "Against the tabulated enthalpies of 26 whole reactions of 12 precursors (halides, carbonyls and RuO₄), for each molecule of precursor, the mean absolute error was 1.57 eV (47% of the mean size) in rev-vdW-DF2, 1.59 (47%) in r²SCAN+rVV10, 1.94 (57%) in optB88-vdW and 1.76 (52%) in RPBE. Every one was too far uphill in every method, so the methods' spread doesn't show this error. VASP repeated three of them in all but RPBE, and was a further 0.05 to 0.36 eV uphill (2% to 13% of the error). In rev-vdW-DF2, 93 differences between them of over 0.3 eV (5.1 on average) were 15% off, and 95% had the right sign. So rev-vdW-DF2 missed our pass mark (0.5 eV and 15%). For 3 that burn two precursors' ligands, the mean absolute error was 5.53 eV (8.9% of the mean size) in rev-vdW-DF2, 4.46 (7.1%) in r²SCAN+rVV10, 5.67 (9.1%) in optB88-vdW and 4.88 (7.8%) in RPBE. So rev-vdW-DF2 missed our pass mark (the same).", "Against 15 barriers of small molecules on Ru, Rh, Ir and NiAl, derived from measurements (three are those of functionals that match molecular beams, one of them RPBE), the mean absolute error was 0.41 eV (46% of the mean size) in rev-vdW-DF2, 0.50 (55%) in r²SCAN+rVV10, 0.35 (39%) in optB88-vdW and 0.16 (18%) in RPBE. On average rev-vdW-DF2 put the 7 from the gas 0.56 eV (77%) too low, the 5 splittings on the surface 0.29 eV (31%) too low and the 3 recombinations 0.28 eV (22%) too high. In rev-vdW-DF2, 29 differences between them of over 0.2 eV (0.87 on average) were 58% off, and 86% had the right sign. So rev-vdW-DF2 missed our pass mark (0.2 eV and 25%, with differences under 50% off and 85% right in sign). RPBE met it. Trends between faces are barely tested. No measured case had a halogen, a precursor or a large ligand, or was on Mo or a silicide.", "Against 9 binding energies of H, O and small molecules on Ru, Rh and Ir, derived from measurements, the mean absolute error was 0.33 eV (29% of the mean size) in rev-vdW-DF2, 0.49 (43%) in r²SCAN+rVV10, 0.33 (29%) in optB88-vdW and 0.29 (25%) in RPBE. In rev-vdW-DF2, all of them were too strong. RPBE's error is mostly that of NH₃ and two alkanes, which it binds too weakly or not at all. In rev-vdW-DF2, 7 differences between them of over 0.2 eV (0.61 on average) were 25% off, and 100% had the right sign. So rev-vdW-DF2 missed our pass mark (0.2 eV and 25%, with differences under 50% off and 85% right in sign). Trends between faces are barely tested. No measured case had a halogen, a precursor or a large ligand, or was on Mo or a compound."], "this_network": {"fragments": 37, "steps": {"with a saddle": 42, "with no saddle on their lowest proposed path": 3, "with an estimated top": 3, "dropped, since a fragment of theirs falls apart by itself": 2, "left out for want of a value": 1}, "layers": 5, "left_out": ["TiBr4* + AlI3* → AlBrI3* + TiBr3*"]}, "how_steps_are_given": "Each functional's list is the reaction energy and the barrier (electronic, in eV), and log10 of the rate constant per second at 200, 300 and 400 °C. All are for the bare face, and count from reactants that lie apart, so crowding changes them. A rate is the constant times each reactant's coverage, and a landing's is for one site at its dose's pressure. The bonds and the prefactor are rev-vdW-DF2's, and the prefactor goes with the electronic barrier at 300 °C. The lists of fastest steps rank only scissions, chosen transfers and desorption, and not additions or most other reverse steps, which may be faster.", "cycle": {"simulation": "rev-vdW-DF2's at 400 °C", "outcome": "etching; a dose converts or removes nearly all of the main solid within reach, so the amounts may depend on that assumed depth", "route": "A closed route for one unit of film, which doesn't run at any useful rate. It's pieced together from the commonest steps in any of that simulation's cycles, with a preference for taking up a co-reactant and for ordinary by-products.", "net": {"reaction": "TiBr4(g) + 7/2 [AlI3]2(g) + 13/2 H2(g) → Al3Ti(s) + 4 AlBrI2(g) + 13 HI(g)", "electronic energy, and free energy at 200, 300 and 400 °C with each gas at 1 bar, in eV": {"rev-vdW-DF2": [14.59, 9.48, 8.54, 7.62], "r²SCAN+rVV10": [15.51, 10.41, 9.47, 8.55], "optB88-vdW": [15.64, 10.54, 9.59, 8.67], "RPBE": [13.14, 8.03, 7.09, 6.17]}, "agreement": "The functionals agree on the sign at 300 °C, where they differ by up to 2.50 eV, or 29% of its mean size.", "by_other_methods": {"about": "Enthalpy at 298 K, partly from measurement. The gases and the solid's free atoms are in each method, in Gaussians, with rev-vdW-DF2's vibrations. The atoms condense by their elements' measured enthalpies of sublimation (CRC Handbook, 2000), and a compound forms from its elements in rev-vdW-DF2. It has no spin–orbit coupling, whose lowering of a heavy atom would put deposition further downhill. No rate or simulation uses it. Against the tabulated enthalpies of 12 reductions of gaseous halides and oxides by H₂, the mean absolute error was 0.46 eV (20% of the mean size) in ωB97M-V, 0.55 (23%) in ωB97M(2) and 0.35 (15%) in CCSD(T). So ωB97M-V missed our pass mark (0.5 eV and 15%). On the 26 reactions by which the slabs' methods were checked, the mean absolute error was 0.72 eV (21% of the mean size) in ωB97M-V, 0.85 (25%) in ωB97M(2) and 0.32 (9.4%) in CCSD(T). On the 3 that burn ligands, the mean absolute error was 1.68 eV (2.7% of the mean size) in ωB97M-V, 1.68 (2.7%) in ωB97M(2) and 0.32 (2.1%) in CCSD(T) (on the 1 that gave a value). No scored case had Rh or Ir.", "enthalpy_at_25_°C_eV": {"CCSD(T)": 14.62, "ωB97M-V": 13.79, "ωB97M(2)": 14.77}}}, "doses": [{"dose": "TiBr4", "sum": "TiBr4(g) → Ti(s) + 4 Br*", "steps": [{"step": "TiBr4(g) → TiBr4*", "rev-vdW-DF2": [-2.3, 0.0, 3.6, 3.6, 3.5], "r²SCAN+rVV10": [-2.47, 0.0, 3.6, 3.6, 3.5], "optB88-vdW": [-2.31, 0.0, 3.6, 3.6, 3.5], "RPBE": [-1.0, 0.0, 3.6, 3.6, 3.5]}, {"step": "TiBr4* → TiBr3* + Br*", "note": "Its lowest proposed path had no saddle. Any further barrier is the height of a pose on that path over the lowest one.", "rev-vdW-DF2": [0.18, 0.28, 10.8, 11.4, 11.9], "r²SCAN+rVV10": [0.13, 0.24, 11.2, 11.8, 12.2], "optB88-vdW": [0.18, 0.27, 10.9, 11.5, 11.9], "RPBE": [0.01, 0.21, 11.6, 12.1, 12.4], "log10_prefactor": 13.9}, {"step": "TiBr3* → TiBr2* + Br*", "note": "Its lowest proposed path had no saddle. Any further barrier is the height of a pose on that path over the lowest one.", "rev-vdW-DF2": [0.2, 0.27, 10.5, 11.1, 11.5], "r²SCAN+rVV10": [0.2, 0.26, 10.6, 11.2, 11.6], "optB88-vdW": [0.2, 0.26, 10.6, 11.2, 11.6], "RPBE": [0.09, 0.21, 11.2, 11.6, 12.0], "log10_prefactor": 13.5}, {"step": "TiBr2* → TiBr* + Br*", "rev-vdW-DF2": [0.6, 0.73, 4.7, 6.1, 7.0], "r²SCAN+rVV10": [0.54, 0.68, 5.3, 6.5, 7.4], "optB88-vdW": [0.59, 0.72, 4.8, 6.1, 7.1], "RPBE": [0.37, 0.55, 6.6, 7.6, 8.3], "bonds_at_the_saddle": "Ti–Br 3.49 Å", "log10_prefactor": 12.5}, {"step": "TiBr* → Ti* + Br*", "rev-vdW-DF2": [0.86, -0.3, 2.0, 3.5], "r²SCAN+rVV10": [0.97, 1.27, -0.9, 1.4, 3.1], "optB88-vdW": [0.87, 1.22, -0.4, 1.9, 3.5], "RPBE": [1.0, 1.31, -1.4, 1.1, 2.8], "bonds_at_the_saddle": "Ti–Br 4.88 Å", "log10_prefactor": 12.6}, {"step": "Ti* → Ti(s)", "reaction_energy_eV": {"rev-vdW-DF2": -0.8, "r²SCAN+rVV10": -0.58, "optB88-vdW": -0.79, "RPBE": -0.67}}]}, {"dose": "AlI3", "sum": "Ti(s) + 7/2 [AlI3]2(g) + 4 Br* → Al3Ti(s) + 4 AlBrI2(g) + 13 I*", "steps": [{"step": "[AlI3]2(g) → 2 AlI3*", "times": "7/2", "rev-vdW-DF2": [-3.86, 0.0, 3.1, 1.4, 0.2], "r²SCAN+rVV10": [-3.81, 0.0, 4.0, 2.5, 1.1], "optB88-vdW": [-3.72, 0.0, 3.4, 1.7, 0.4], "RPBE": [-2.08, 0.0, -0.9, -1.9, -2.6]}, {"step": "AlI3* → AlI2* + I*", "times": "7", "rev-vdW-DF2": [-0.03, 0.01, 12.2, 12.2, 12.2], "r²SCAN+rVV10": [-0.06, 0.0, 12.2, 12.2, 12.2], "optB88-vdW": [-0.04, 0.0, 12.2, 12.2, 12.2], "RPBE": [-0.14, 0.0, 12.2, 12.2, 12.2], "bonds_at_the_saddle": "Al–I 3.01 Å", "log10_prefactor": 12.3}, {"step": "AlI2* + Br* → AlBrI2*", "times": "4", "rev-vdW-DF2": [-0.05, 0.04, 11.9, 11.9, 12.0], "r²SCAN+rVV10": [-0.03, 0.07, 11.6, 11.7, 11.8], "optB88-vdW": [-0.04, 0.04, 11.8, 11.9, 12.0], "RPBE": [0.06, 0.14, 10.8, 11.1, 11.2], "bonds_at_the_saddle": "Al–Br 3.08 Å", "log10_prefactor": 12.3}, {"step": "AlBrI2* → AlBrI2(g)", "times": "4", "rev-vdW-DF2": [2.37, 2.37, -7.0, -2.8, 0.2], "r²SCAN+rVV10": [2.41, 2.41, -7.5, -3.2, -0.2], "optB88-vdW": [2.32, 2.32, -6.4, -2.3, 0.5], "RPBE": [1.34, 1.34, 4.0, 6.3, 7.9], "log10_prefactor": 18.0}, {"step": "AlI2* → AlI* + I*", "times": "3", "rev-vdW-DF2": [0.3, 0.3, 9.8, 10.2, 10.6], "r²SCAN+rVV10": [0.29, 0.29, 9.6, 10.1, 10.5], "optB88-vdW": [0.29, 0.29, 9.9, 10.3, 10.6], "RPBE": [0.2, 0.23, 10.0, 10.4, 10.7], "bonds_at_the_saddle": "Al–I 3.38 Å", "log10_prefactor": 12.9}, {"step": "AlI* → Al* + I*", "times": "3", "rev-vdW-DF2": [0.14, 0.52, 7.0, 7.9, 8.6], "r²SCAN+rVV10": [0.19, 0.62, 5.8, 7.0, 7.8], "optB88-vdW": [0.15, 0.52, 6.9, 7.9, 8.5], "RPBE": [0.2, 0.57, 6.4, 7.5, 8.2], "bonds_at_the_saddle": "Al–I 3.02 Å", "log10_prefactor": 12.5}, {"step": "3 Ti(s) + Al* → Ti3Al(s)", "times": "1/3", "reaction_energy_eV": {"rev-vdW-DF2": -1.16, "r²SCAN+rVV10": -1.32, "optB88-vdW": -1.14, "RPBE": -1.13}}, {"step": "1/8 Ti3Al(s) + Al* → 3/8 Al3Ti(s)", "times": "8/3", "reaction_energy_eV": {"rev-vdW-DF2": -0.49, "r²SCAN+rVV10": -0.57, "optB88-vdW": -0.46, "RPBE": -0.47}}]}, {"dose": "H2", "sum": "13/2 H2(g) + 13 I* → 13 HI(g)", "steps": [{"step": "H2(g) → H2*", "times": "13/2", "rev-vdW-DF2": [-0.05, 0.0, 5.8, 5.7, 5.7], "r²SCAN+rVV10": [-0.05, 0.0, 5.8, 5.7, 5.7], "optB88-vdW": [-0.06, 0.0, 5.8, 5.7, 5.7], "RPBE": [0.01, 0.01, 5.8, 5.7, 5.7]}, {"step": "H2* → 2 H*", "times": "13/2", "note": "Its top is the highest of several saddles.", "rev-vdW-DF2": [-0.25, 0.45, 5.3, 6.2, 6.7], "r²SCAN+rVV10": [-0.32, 0.46, 5.3, 6.2, 6.7], "optB88-vdW": [-0.21, 0.47, 5.2, 6.0, 6.6], "RPBE": [0.02, 0.55, 4.3, 5.3, 6.0], "bonds_at_the_saddle": "H–H 0.78 Å", "log10_prefactor": 10.2}, {"step": "H* + I* → HI*", "times": "13", "rev-vdW-DF2": [1.43, 1.43, -1.7, 0.9, 2.8], "r²SCAN+rVV10": [1.56, 1.56, -3.1, -0.2, 1.8], "optB88-vdW": [1.44, 1.44, -1.9, 0.7, 2.6], "RPBE": [1.28, 1.31, -0.5, 1.8, 3.5], "bonds_at_the_saddle": "I–H 1.74 Å", "log10_prefactor": 13.5}, {"step": "HI* → HI(g)", "times": "13", "rev-vdW-DF2": [0.3, 0.3, 11.6, 12.0, 12.3], "r²SCAN+rVV10": [0.28, 0.28, 11.9, 12.2, 12.5], "optB88-vdW": [0.34, 0.34, 11.2, 11.7, 12.0], "RPBE": [-0.02, 0.0, 13.0, 13.1, 13.1], "log10_prefactor": 14.7}]}]}, "competing_reactions": {"fastest_steps_of_each_reactant_and_ligand": {"TiBr4*": [{"step": "TiBr4* → TiBr3* + Br*", "values": "as above"}, {"step": "TiBr4* + AlI2* → TiBr3* + AlBrI2*", "note": "In DFT further bonds parted beyond its top.", "rev-vdW-DF2": [0.14, 0.3, 9.6, 10.2, 10.6], "r²SCAN+rVV10": [0.1, 0.29, 9.8, 10.3, 10.7], "optB88-vdW": [0.14, 0.29, 9.8, 10.3, 10.7], "RPBE": [0.07, 0.42, 8.4, 9.2, 9.7], "bonds_at_the_saddle": "Ti–Br 3.59 Å, Br–Al 2.47 Å", "log10_prefactor": 12.9}, {"step": "TiBr4* + Al* → TiBr3* + AlBr*", "rev-vdW-DF2": [-0.03, 0.56, 7.3, 8.3, 9.1], "r²SCAN+rVV10": [-0.15, 0.61, 6.8, 7.9, 8.7], "optB88-vdW": [-0.04, 0.54, 7.5, 8.5, 9.2], "RPBE": [-0.26, 0.47, 8.2, 9.1, 9.7], "bonds_at_the_saddle": "Ti–Br 4.51 Å, Br–Al 3.06 Å", "log10_prefactor": 13.2}, {"step": "TiBr4* → TiBr4(g)", "rev-vdW-DF2": [2.3, 2.3, -6.4, -2.3, 0.5], "r²SCAN+rVV10": [2.47, 2.47, -8.2, -3.8, -0.7], "optB88-vdW": [2.31, 2.31, -6.5, -2.4, 0.5], "RPBE": [1.0, 1.0, 7.5, 9.1, 10.3], "log10_prefactor": 17.9}], "AlI3*": [{"step": "AlI3* → AlI2* + I*", "values": "as above"}, {"step": "AlI3* → AlI3(g)", "rev-vdW-DF2": [2.43, 2.43, -8.1, -3.8, -0.8], "r²SCAN+rVV10": [2.47, 2.47, -8.6, -4.2, -1.1], "optB88-vdW": [2.38, 2.38, -7.5, -3.3, -0.4], "RPBE": [1.36, 1.36, 3.3, 5.7, 7.3], "log10_prefactor": 17.6}], "H2*": [{"step": "H2* → H2(g)", "rev-vdW-DF2": [0.05, 0.05, 11.3, 11.2, 11.1], "r²SCAN+rVV10": [0.05, 0.05, 11.3, 11.2, 11.2], "optB88-vdW": [0.06, 0.06, 11.1, 11.1, 11.0], "RPBE": [-0.01, 0.0, 11.9, 11.8, 11.6], "log10_prefactor": 11.7}, {"step": "H2* → 2 H*", "values": "as above"}, {"step": "H2* + Br* → HBr* + H*", "note": "Its top is the highest of several saddles.", "rev-vdW-DF2": [1.16, 1.32, -3.4, -1.2, 0.4], "r²SCAN+rVV10": [1.19, 1.37, -3.9, -1.6, 0.0], "optB88-vdW": [1.22, 1.41, -4.4, -2.0, -0.3], "RPBE": [1.23, 1.47, -5.0, -2.4, -0.7], "bonds_at_the_saddle": "H–H 1.39 Å, H–Br 1.54 Å", "log10_prefactor": 10.5}]}, "the_precursor_alone": {"about": "One dose and purge of the precursor on the clean face at 400 °C, in rev-vdW-DF2's simulation.", "gases_given_off_less_taken_up_per_nm2": {"TiBr3(g)": 52, "TiBr4(g)": -48, "AlBr3(g)": 11, "AlBr(g)": 0.21}, "left_on_each_nm2": {"Br*": 3.3}, "one_of_its_routes": "1/12 Al3Ti(s) + TiBr4(g) → 1/4 AlBr3(g) + 13/12 TiBr3(g)", "steps": [{"step": "TiBr4(g) → TiBr4*", "values": "as above"}, {"step": "TiBr4* → TiBr3* + Br*", "values": "as above"}, {"step": "TiBr3* → TiBr3(g)", "times": "13/12", "rev-vdW-DF2": [2.74, 2.74, -10.7, -5.8, -2.3], "r²SCAN+rVV10": [2.78, 2.78, -11.1, -6.1, -2.6], "optB88-vdW": [2.71, 2.71, -10.3, -5.5, -2.1], "RPBE": [1.61, 1.61, 1.4, 4.2, 6.1], "log10_prefactor": 18.4}, {"step": "1/3 Al3Ti(s) → 1/3 Ti(s) + Al*", "times": "1/4", "reaction_energy_eV": {"rev-vdW-DF2": 0.56, "r²SCAN+rVV10": 0.66, "optB88-vdW": 0.54, "RPBE": 0.55}}, {"step": "Ti(s) → Ti*", "times": "1/12", "reaction_energy_eV": {"rev-vdW-DF2": 0.8, "r²SCAN+rVV10": 0.58, "optB88-vdW": 0.79, "RPBE": 0.67}}, {"step": "Al* + Br* → AlBr*", "times": "1/4", "rev-vdW-DF2": [-0.22, 0.39, 8.2, 9.0, 9.5], "r²SCAN+rVV10": [-0.28, 0.47, 7.4, 8.3, 8.9], "optB88-vdW": [-0.22, 0.39, 8.3, 9.0, 9.5], "RPBE": [-0.27, 0.39, 8.2, 9.0, 9.5], "bonds_at_the_saddle": "Al–Br 2.91 Å", "log10_prefactor": 12.4}, {"step": "AlBr* + Br* → AlBr2*", "times": "1/4", "rev-vdW-DF2": [-0.33, 0.0, 12.4, 12.4, 12.4], "r²SCAN+rVV10": [-0.33, 0.02, 12.1, 12.1, 12.2], "optB88-vdW": [-0.32, 0.0, 12.4, 12.4, 12.4], "RPBE": [-0.24, 0.06, 11.7, 11.8, 11.9], "bonds_at_the_saddle": "Al–Br 3.17 Å", "log10_prefactor": 12.4}, {"step": "AlBr2* + Br* → AlBr3*", "times": "1/4", "rev-vdW-DF2": [-0.06, 0.03, 11.8, 11.9, 11.9], "r²SCAN+rVV10": [-0.07, 0.05, 11.7, 11.8, 11.8], "optB88-vdW": [-0.08, 0.03, 11.8, 11.9, 11.9], "RPBE": [0.01, 0.13, 10.8, 11.1, 11.2], "bonds_at_the_saddle": "Al–Br 3.06 Å", "log10_prefactor": 12.2}, {"step": "AlBr3* → AlBr3(g)", "times": "1/4", "rev-vdW-DF2": [2.2, 2.2, -5.9, -2.0, 0.7], "r²SCAN+rVV10": [2.27, 2.27, -6.6, -2.6, 0.2], "optB88-vdW": [2.18, 2.18, -5.7, -1.9, 0.8], "RPBE": [1.28, 1.28, 3.9, 6.1, 7.6], "log10_prefactor": 17.3}, {"step": "Ti* + Br* → TiBr*", "times": "1/12", "rev-vdW-DF2": [-0.86, 8.8, 9.4, 9.9], "r²SCAN+rVV10": [-0.97, 0.3, 9.3, 9.9, 10.2], "optB88-vdW": [-0.87, 0.36, 8.7, 9.4, 9.8], "RPBE": [-1.0, 0.31, 9.2, 9.7, 10.1], "bonds_at_the_saddle": "Ti–Br 4.88 Å", "log10_prefactor": 12.5}, {"step": "TiBr* + Br* → TiBr2*", "times": "1/12", "rev-vdW-DF2": [-0.6, 0.13, 11.1, 11.3, 11.5], "r²SCAN+rVV10": [-0.54, 0.14, 11.0, 11.2, 11.4], "optB88-vdW": [-0.59, 0.12, 11.1, 11.3, 11.5], "RPBE": [-0.37, 0.18, 10.5, 10.8, 11.1], "bonds_at_the_saddle": "Ti–Br 3.49 Å", "log10_prefactor": 12.4}, {"step": "TiBr2* + Br* → TiBr3*", "times": "1/12", "note": "Its lowest proposed path had no saddle. Any further barrier is the height of a pose on that path over the lowest one.", "rev-vdW-DF2": [-0.2, 0.07, 12.3, 12.5, 12.7], "r²SCAN+rVV10": [-0.2, 0.06, 12.5, 12.6, 12.8], "optB88-vdW": [-0.2, 0.06, 12.4, 12.6, 12.7], "RPBE": [-0.09, 0.12, 11.7, 12.1, 12.3], "log10_prefactor": 13.1}]}, "by_thermodynamics": {"about": "Each reactant's most favourable overall reaction by itself or with the film, whatever its rate, among the calculated solids and this network's gases, by rev-vdW-DF2's free energy at 300 °C.", "TiBr4": "none", "AlI3": "none", "H2": "none"}, "decomposition_in_the_gas": {"method": "Single points in Gaussian bases in our DFT code, on PBE0-D3(BJ) structures, for the single steps that a search with the learned potential OrbMol-v2 found likeliest. Saddles have transition-state theory's rates, and bonds that break without one a ceiling, from rejoining at every collision. The rates are for 10 Pa of the vapour in 100 Pa of N2, and are forward ones alone, so less is lost where the products rejoin. Surfaces, chains and routes of several steps aren't counted, and can be far faster. Against 5 measured rates of silanes' and aluminium alkyls' eliminations at high pressure, the rates were off by a mean factor of 18.1 in ωB97M-V, 19.8 in PBE0-D3(BJ) and 86.0 in r²SCAN-D4. As free-energy barriers, in ωB97M-V, 8 differences between them of over 0.2 eV (0.68 on average) were 29% off, and 100% had the right sign. So ωB97M-V missed our pass mark (tenfold, with differences under 50% off and 85% right in sign). No transition metal's rate was checked, nor the slowing at low pressure. These rates aren't in the simulation.", "TiBr4": {"fastest_at_400_°C": "TiBr4 → TiBr3 + Br", "doubts": ["Some of these results are doubtful; see the notes after them."], "log10 of a ceiling on the calculated channels' forward rate per second at 200, 300 and 400 °C": {"ωB97M-V": [-13.8, -9.1, -5.9], "PBE0-D3(BJ)": [-16.9, -11.6, -7.9], "r²SCAN-D4": [-20.5, -14.4, -10.3], "ωB97M(2)": [-18.9, -13.2, -9.3], "CCSD(T)": [-18.2, -12.6, -8.8]}, "notes_on_the_results": {"doubts": ["ωB97M-V's energy of TiBr4 → TiBr3 + Br is 44 kJ/mol below CCSD(T)'s 334 (both electronic), so the main value is unsure."]}}, "AlI3": {"fastest_at_400_°C": "AlI3 → AlI2 + I", "log10 of a ceiling on the calculated channels' forward rate per second at 200, 300 and 400 °C": {"ωB97M-V": [-21.0, -15.3, -11.3], "PBE0-D3(BJ)": [-20.9, -15.2, -11.2], "r²SCAN-D4": [-20.4, -14.8, -10.9], "ωB97M(2)": [-22.0, -16.1, -12.0], "CCSD(T)": [-21.9, -16.1, -12.0]}, "notes_on_the_results": {"doubts": ["The splitting of Al2I6 isn't counted as decomposition. In ωB97M-V, 14.1% of the formula units in 10 Pa are single AlI3 at 100 °C, and 100% at 400 °C. The total lacks their reactions with each other, and the oligomers' own channels."]}}, "H2": {"fastest_at_400_°C": "H2 → 2 H", "log10 of a ceiling on the calculated channels' forward rate per second at 200, 300 and 400 °C": {"ωB97M-V": [-39.8, -31.6, -25.8], "PBE0-D3(BJ)": [-38.0, -30.1, -24.5], "r²SCAN-D4": [-39.4, -31.3, -25.6], "ωB97M(2)": [-39.8, -31.6, -25.8], "CCSD(T)": [-40.2, -31.9, -26.1]}}}}, "simulated_growth": {"about": "Simulated every 25 °C. Growth is the metal's atoms a nm² in the last cycle, and counts from 0.15. It's unlimited, as in chemical vapour deposition, if it's over 30 or if a dose of the precursor by itself still deposits over a quarter as much after 200 to 1,900 s of it, on the shared steps, which lack any traps or routes that this cycle's add. That deposit may then still be changing, by tenfold or more. What one reactant deposits otherwise is named at about that share, and etching is a net loss of the metal. Such rates assume an endless supply of gas. Self-limited growth needn't be saturated, since the cycle may clear the residues that stop a reactant by itself. A window is where growth is self-limited, the metal's share of the deposit is within 9 at.% of the film's, the precursor doesn't go on depositing with its residues, and no foreign solid is named. One is named only if it's favoured at the end of every dose (in unlimited growth, of the precursor's), among the elements and the incomplete set of compounds, nearly all binary, that were calculated. The face also has to hold over one atom a nm² of each of its foreign elements, even if only in whole ligands, so a solid may be favoured within a window too. Of several, the one that gains most for each of its atoms is named, though another may be more stable. All four functionals put every checked deposition from a halide, a carbonyl or RuO4 too far uphill, by about half of its enthalpy's mean size, so a lack of growth, or etching, may be false even where they agree.", "doubt": "TiBr3 leaves as fast as its vapour pressure in the model allows at 175 °C in rev-vdW-DF2; 200 to 275 °C in r²SCAN+rVV10; 200 to 250 °C in optB88-vdW. That rate is an upper bound, and the pressure can be several powers of ten off, so any etching, onset or end of growth there is unsure. In rev-vdW-DF2 at 300 to 400 °C a dose converts or removes nearly all of the main solid in the one layer within reach, so with a deeper reach it might go on.", "rev-vdW-DF2": {"outcomes": {"50 to 250 °C": "no growth of Al3Ti", "275 °C": "etching", "300 to 650 °C": "etching; a dose converts or removes nearly all of the main solid within reach, so the amounts may depend on that assumed depth"}, "°C": [100, 150, 200, 250, 300, 350, 400], "Ti in a cycle": [0, 0, -0.048, -0.14, -1.2, -3.8, -3.8], "Al in a cycle": [0, -0.0051, -0.14, -0.42, -3.6, -11, -11], "Ti from the precursor alone": [0, 0, 0, "etches all within reach", "etches all within reach", "etches all within reach", "etches all within reach"], "at_250_°C_where_the_cycles_give_no_growth": {"left_on_each_nm2": {"AlI2*": 1.7, "I*": 1.5, "AlI3*": 0.19, "TiI3*": 0.1}}}, "r²SCAN+rVV10": {"outcomes": {"50 to 225 °C": "no growth of Al3Ti", "250 to 650 °C": "etching; a dose converts or removes nearly all of the main solid within reach, so the amounts may depend on that assumed depth"}, "°C": [100, 150, 200, 250, 300, 350, 400], "Ti in a cycle": [0, 0, -0.0098, -0.67, -3.8, -3.8, -3.8], "Al in a cycle": [0, 0, -0.029, -2.0, -11, -11, -11], "Ti from the precursor alone": [0, 0, -0.021, "etches all within reach", "etches all within reach", "etches all within reach", "etches all within reach"], "still_changing_in_the_last_cycle": "125 °C", "where_the_film_loses_almost_only_Al,_which_can't_last": "50 °C", "at_225_°C_where_the_cycles_give_no_growth": {"left_on_each_nm2": {"AlI2*": 1.9, "TiBr2*": 1.4, "I*": 0.99, "TiI3*": 0.28}}}, "optB88-vdW": {"outcomes": {"50 to 225 °C": "no growth of Al3Ti", "250 °C": "etching", "275 to 650 °C": "etching; a dose converts or removes nearly all of the main solid within reach, so the amounts may depend on that assumed depth"}, "°C": [100, 150, 200, 250, 300, 350, 400], "Ti in a cycle": [0, 0, -0.0058, -0.3, -3.7, -3.8, -3.8], "Al in a cycle": [0, 0, -0.017, -0.89, -11, -11, -11], "Ti from the precursor alone": [0, 0, 0, "etches all within reach", "etches all within reach", "etches all within reach", "etches all within reach"], "still_changing_in_the_last_cycle": "50 and 125 °C", "at_225_°C_where_the_cycles_give_no_growth": {"left_on_each_nm2": {"AlI2*": 1.9, "I*": 1.3, "TiBr2*": 1.2, "AlI3*": 0.17}}}, "RPBE": {"outcomes": {"50 °C": "no growth of Al3Ti", "75 to 175 °C": "etching", "200 to 650 °C": "etching; a dose converts or removes nearly all of the main solid within reach, so the amounts may depend on that assumed depth"}, "°C": [100, 150, 200, 250, 300, 350, 400], "Ti in a cycle": [-0.15, -0.32, -1.8, -3.8, -3.8, -3.8, -3.8], "Al in a cycle": [-0.45, -0.97, -5.3, -11, -11, -11, -11], "Ti from the precursor alone": [0, "etches all within reach", "etches all within reach", "etches all within reach", "etches all within reach", "etches all within reach", "etches all within reach"], "at_50_°C_where_the_cycles_give_no_growth": {"left_on_each_nm2": {"I*": 4.0, "TiBr2*": 2.0, "TiBr*": 1.8, "AlI2*": 0.25}}}, "rev-vdW-DF2, if every adsorbate crowds every other": {"50 to 250 °C": "no growth of Al3Ti", "275 °C": "etching", "300 to 650 °C": "etching; a dose converts or removes nearly all of the main solid within reach, so the amounts may depend on that assumed depth"}, "rev-vdW-DF2, if a metal atom can join or leave the film with one halogen, as at a kink": {"50 to 125 °C": "no growth of Al3Ti", "150 to 225 °C": "no growth of Al3Ti; a dose converts or removes nearly all of the main solid within reach, so the amounts may depend on that assumed depth", "250 to 650 °C": "etching; a dose converts or removes nearly all of the main solid within reach, so the amounts may depend on that assumed depth"}}, "one_simulated_cycle": {"about": "Cycle 3 of rev-vdW-DF2's simulation at 400 °C, on each nm². Only the largest amounts are given.", "doses": [{"dose": "TiBr4", "gases_given_off_less_taken_up": {"TiBr3(g)": 50, "TiBr4(g)": -47, "AlBr3(g)": 10, "AlBr2I(g)": 0.94, "AlBr(g)": 0.2, "AlBrI2(g)": 0.08, "AlI(g)": 0.0059}, "left_after_its_purge": {"Br*": 3.3, "I*": 1.2}, "change_in_solids": {"Al3Ti(s)": -3.8}}, {"dose": "AlI3", "gases_given_off_less_taken_up": {"AlI3(g)": -4.0, "AlBrI2(g)": 3.2, "AlI(g)": 0.78, "I2(g)": 0.76, "I(g)": 0.1, "AlBr2I(g)": 0.015}, "left_after_its_purge": {"I*": 4.4}, "change_in_solids": {}}, {"dose": "H2", "gases_given_off_less_taken_up": {"HI(g)": 2.1, "H2(g)": -1.0}, "left_after_its_purge": {"I*": 2.3}, "change_in_solids": {}}]}, "simulated_window_up_to_400_°C": {"rev-vdW-DF2": "none", "r²SCAN+rVV10": "none", "optB88-vdW": "none", "RPBE": "none", "agreement": "No functional has one.", "rev-vdW-DF2, if every adsorbate crowds every other": "none", "rev-vdW-DF2, if the steps whose tops weren't found have no barrier": "none", "rev-vdW-DF2, if a metal atom can join or leave the film with one halogen, as at a kink": "none"}}